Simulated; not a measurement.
{"material": "amorphous Si₂₁Te₇₉", "family": "selector and phase-change alloys", "design": {"base": "Te", "second": "Si", "second_percent": 21, "third": null, "third_percent": 0, "fourth": null, "fourth_percent": 0}, "nominal_atomic_percent": {"Si": 21.0, "Te": 79.0}, "method": "One cell of this glass, which learned potentials quenched from the melt and DFT then relaxed. One cell's values scatter about the glass's. The melts were cooled under a load, which was chosen to bring six trial glasses near their measured densities. So fast a quench leaves more disorder than a real glass has, and the composition may really crystallise or unmix. VASP then calculated the cells in r²SCAN+rVV10 at one k-point, without spin. A cell counts as relaxed if no force is over 0.15 eV/Å. A learned potential proposes how the ions follow a strain or a field, and directions in which it slides are pinned. That can leave one cell's modulus a fifth too high. The moduli are Voigt's averages, an upper bound. Neighbours are counted within 0.4 Å of the sum of their covalent radii but not across four-membered rings, and their means are over the atoms. The mean bond length averages each kind of bond's median. The formation energy is from the elements' crystals and molecules, whose runs had their own cutoff and k-meshes, with no correction. The electrons' responses are plain r²SCAN's. The spectrum is of independent electrons on a finer mesh, with the empty bands raised by HSE06's shift. Tauc's line is fitted where α is 100,000 to 400,000 per cm. The index is at 1550 nm, from that spectrum alone. The index leaves out the defects' absorption, below the Tauc gap or under 0.25 eV in r²SCAN. A nearly gapless cell's index can be a fifth from the others'.", "check_against_measurements": {"summary": "Against measurements on chalcogenide films and glasses, this method's mean error, and its root-mean-square error in a change, were: density 3% low and 4% (32 cases, and 1 with no value); Young's modulus 14% low and 20% (32 cases); index 7% high and 11% (18 cases); dielectric constant κ 4% high and 24% (8 cases, and 2 with no value); Tauc gap 22% low and 29% (27 cases). Over amorphous materials of all sorts, they were 1% high and 2% for 50 bond lengths, and 1% high and 13% for 53 coordination numbers. Between like materials the Tauc gap did no better than predicting no change. There were too few cases to judge dielectric constant κ. No formation energy or thermal conductivity was compared.", "properties": {"density": {"bar": "met", "least_change_taken_as_resolved": "10%"}, "Young's modulus": {"bar": "missed, with an error in a change of 20%, against a bar of 13% and 44% for predicting no change", "least_change_taken_as_resolved": "22%"}, "refractive index": {"bar": "missed, with an error in a change of 11%, against a bar of 3.5% and 22% for predicting no change", "least_change_taken_as_resolved": "13%"}, "mean bond length": {"bar": "missed, with an error in a change of 2.7% among films, against a bar of 2% and 22% for predicting no change", "least_change_taken_as_resolved": "4%"}, "mean coordination number": {"bar": "missed, with an error in a change of 13% (15% among films), against a bar of 10% and 69% for predicting no change", "least_change_taken_as_resolved": "17%"}}, "failed": {"Tauc gap, between like materials": "an error in a change of 29%, against a bar of 9% and 24% for predicting no change"}}, "atoms_in_the_cell": {"Si": 21, "Te": 79}, "density_g_per_cm3": 4.885, "youngs_modulus_gpa": 18.224, "mean_coordination": 2.54, "mean_bond_length_angstrom": 2.635, "formation_energy_ev_per_atom": 0.051, "static_dielectric_constant": 20.709, "refractive_index": 3.649, "tauc_gap_ev": 0.838, "bulk_modulus_gpa": 13.706, "shear_modulus_gpa": 7.128, "electronic_dielectric_constant": 12.162, "hse06_gap_between_levels_at_gamma_ev": 0.595, "failures": [], "structure_from_the_learned_potential": {"cubic_cell_side_angstrom": 15.225, "positions_angstrom": {"Si": [[0.404, 14.269, 10.554], [15.094, 9.792, 3.778], [8.961, 6.173, 4.927], [12.782, 6.184, 11.106], [13.505, 12.601, 4.083], [0.443, 2.839, 6.922], [10.076, 6.94, 2.111], [5.191, 6.758, 9.343], [10.38, 14.998, 11.399], [7.141, 12.001, 5.267], [14.398, 1.872, 2.449], [1.498, 1.155, 14.556], [9.464, 1.308, 14.598], [2.337, 13.884, 11.9], [13.179, 4.559, 7.864], [5.314, 13.028, 6.374], [6.723, 1.096, 7.498], [5.512, 6.385, 13.051], [8.327, 4.684, 14.773], [1.142, 2.957, 4.703], [12.876, 7.889, 14.441]], "Te": [[5.005, 0.621, 1.306], [8.621, 1.599, 11.058], [8.816, 1.359, 1.833], [5.758, 8.876, 13.421], [13.979, 7.879, 9.803], [5.769, 14.231, 8.562], [1.204, 14.117, 8.152], [3.973, 12.069, 11.243], [7.291, 0.92, 13.385], [4.93, 12.192, 15.042], [8.683, 8.452, 10.208], [9.559, 12.877, 10.338], [5.527, 7.618, 5.697], [3.49, 3.767, 4.487], [0.406, 4.986, 8.278], [7.135, 5.144, 8.981], [0.409, 8.423, 5.839], [12.111, 1.064, 3.087], [14.526, 1.282, 11.079], [4.046, 13.581, 2.511], [3.709, 6.024, 11.281], [10.238, 4.723, 3.313], [4.809, 7.035, 2.1], [9.214, 2.396, 5.388], [9.173, 9.861, 12.901], [12.618, 10.27, 3.675], [0.261, 10.695, 11.939], [15.172, 6.936, 13.96], [12.212, 0.152, 9.716], [10.681, 12.121, 6.844], [12.986, 13.765, 6.227], [3.907, 0.589, 11.546], [2.804, 2.28, 1.139], [0.784, 12.142, 3.895], [11.095, 7.034, 12.841], [14.349, 1.761, 15.131], [14.288, 4.758, 12.535], [4.504, 5.298, 15.125], [9.21, 8.484, 3.919], [5.43, 2.93, 8.74], [10.478, 10.631, 0.249], [3.968, 10.941, 6.579], [6.158, 9.105, 9.391], [14.569, 10.527, 7.335], [7.814, 12.195, 12.369], [2.745, 10.405, 0.749], [1.669, 13.849, 14.348], [9.218, 1.112, 7.85], [7.92, 13.702, 1.606], [6.788, 3.388, 1.125], [14.655, 4.231, 3.322], [7.5, 4.982, 12.417], [5.499, 10.661, 3.785], [8.135, 10.512, 7.0], [0.705, 8.469, 1.808], [12.084, 9.806, 8.256], [3.935, 14.784, 5.135], [2.986, 8.818, 13.702], [12.515, 6.92, 1.513], [2.209, 1.444, 8.099], [10.549, 3.579, 14.357], [9.169, 12.925, 4.04], [6.684, 5.147, 5.109], [2.043, 10.644, 9.829], [13.04, 10.393, 14.501], [1.967, 2.383, 12.342], [6.955, 10.882, 1.26], [12.513, 13.784, 2.054], [13.751, 12.636, 10.9], [9.893, 6.207, 7.245], [3.58, 6.706, 7.42], [11.142, 14.824, 13.808], [12.486, 6.461, 6.35], [13.219, 2.258, 6.801], [11.651, 4.285, 9.878], [8.376, 7.091, 0.297], [2.434, 6.158, 3.102], [0.774, 0.558, 3.899], [6.54, 1.171, 4.977]]}}, "structure_relaxed_by_dft": {"cubic_cell_side_angstrom": 15.364, "positions_angstrom": {"Si": [[0.271, 14.277, 10.509], [14.86, 10.284, 3.876], [9.328, 5.724, 4.965], [13.451, 6.567, 11.663], [13.351, 13.183, 3.989], [0.684, 3.068, 6.985], [10.206, 6.951, 2.261], [5.652, 6.536, 9.759], [10.385, 15.039, 11.394], [6.945, 12.009, 5.193], [14.572, 2.269, 2.406], [1.444, 1.099, 14.622], [9.459, 1.217, 14.61], [2.104, 13.862, 11.947], [13.762, 4.997, 8.098], [5.127, 13.053, 6.322], [6.479, 1.039, 7.519], [5.574, 6.284, 13.28], [8.457, 4.71, 15.007], [1.288, 3.198, 4.726], [13.192, 8.054, 15.012]], "Te": [[5.062, 0.379, 1.203], [8.84, 1.658, 11.043], [8.883, 0.981, 1.669], [5.58, 8.796, 13.529], [13.796, 8.467, 10.012], [5.689, 14.198, 8.495], [0.866, 14.327, 8.041], [3.496, 11.78, 11.477], [7.333, 0.972, 13.259], [4.884, 12.021, 15.108], [8.865, 7.407, 8.834], [9.377, 12.96, 10.385], [6.535, 7.718, 6.173], [3.705, 3.873, 4.484], [0.896, 5.293, 8.235], [7.446, 4.81, 9.098], [15.257, 8.995, 6.035], [12.22, 1.551, 2.902], [14.608, 1.143, 11.165], [4.013, 13.561, 2.539], [3.91, 5.734, 11.398], [10.311, 4.531, 2.998], [5.175, 7.296, 2.192], [9.02, 2.26, 5.201], [9.238, 9.982, 13.266], [12.419, 10.873, 3.49], [0.026, 10.213, 11.513], [0.123, 6.926, 15.034], [12.32, 15.276, 9.773], [10.325, 12.822, 6.756], [12.605, 14.388, 6.05], [3.796, 0.3, 11.529], [2.914, 2.102, 1.009], [0.471, 12.579, 4.077], [11.629, 6.929, 13.396], [14.597, 2.157, 15.209], [0.116, 5.468, 12.619], [4.688, 5.31, 0.155], [9.475, 8.192, 4.371], [5.304, 2.792, 8.916], [10.699, 10.811, 0.128], [3.773, 10.992, 6.683], [6.906, 8.635, 10.419], [14.131, 11.001, 7.624], [7.817, 12.189, 12.51], [2.68, 10.381, 0.649], [1.414, 13.925, 14.403], [9.021, 1.187, 7.743], [7.825, 13.695, 1.366], [6.783, 3.358, 1.018], [15.056, 4.577, 3.32], [7.705, 5.124, 12.64], [5.427, 10.433, 3.757], [7.904, 10.818, 7.169], [0.672, 8.705, 2.312], [11.426, 10.353, 7.526], [3.731, 14.822, 5.097], [2.819, 8.399, 14.011], [12.646, 7.564, 2.064], [2.223, 1.376, 8.127], [10.616, 3.484, 14.51], [8.963, 13.036, 3.946], [6.992, 5.01, 5.515], [2.059, 10.675, 9.384], [13.283, 10.55, 14.571], [1.947, 2.185, 12.351], [6.842, 10.732, 1.305], [12.737, 14.432, 1.871], [13.687, 12.641, 10.811], [10.48, 5.138, 7.114], [4.319, 7.065, 7.668], [11.131, 14.868, 13.796], [12.687, 6.83, 6.673], [13.553, 2.702, 7.053], [12.451, 4.707, 10.268], [8.657, 7.15, 0.306], [2.96, 6.494, 3.531], [0.675, 0.857, 3.899], [6.286, 1.051, 4.949]]}}, "run_times": ["melt and quench on a learned NEP in LAMMPS, and an anneal on PET-MAD-S 1.6, 6 runs (100 atoms): 992 to 1,423 s each on 4 vCPUs (AMD EPYC, Intel Xeon).", "r²SCAN+rVV10 relaxation in VASP, 6 runs (100 atoms): 396 to 2,559 s each on 16 vCPUs (AMD EPYC, Intel Xeon).", "r²SCAN response to a field in VASP, 2 runs (100 atoms): 2,568 to 2,966 s each on 16 vCPUs (AMD EPYC, Intel Xeon).", "r²SCAN+rVV10 force constants in VASP, 2 runs (100 atoms): 705 to 1,020 s each on 16 vCPUs (AMD EPYC, Intel Xeon).", "r²SCAN+rVV10 elastic constants in VASP, 6 runs (100 atoms): 931 to 1,253 s each on 16 vCPUs (AMD EPYC, Intel Xeon).", "HSE06 levels in VASP, 4 runs (100 atoms): 154 to 208 s each on 16 vCPUs (AMD EPYC).", "r²SCAN optical spectrum in VASP, 4 runs (100 atoms): 598 to 1,017 s each on 16 vCPUs (AMD EPYC, Intel Xeon).", "r²SCAN response to a field in VASP, with no result, 2 runs: 98 to 6,833 s each on 16 vCPUs (AMD EPYC)."]}